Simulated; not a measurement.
{"formula": "Mg8InAl2", "space_group": "Imm2", "property": "optical response and colour of a metal", "method": {"name": "r²SCAN", "program": "dft", "known_error": "In our tests on 21 metals, its reflectance near 633 nm missed the measured one by 4 percentage points in the median, but by 19 to 28 in copper, TiN and AuAl₂, and in an earlier test by 38 in VN."}, "notes": ["The spectrum is that of independent particles, without local fields or spin–orbit coupling. The free electrons' damping isn't calculated, but taken as 0.1 eV. The transitions between bands are smeared by 0.1 eV, and their lifetimes, which would smooth peaks and dips, are left out.", "A reflectance is a flat surface's at normal incidence, and the colour is that of its mirror reflection in daylight. They and ε are means over polarisations. The film is free-standing and has that mean ε, and the sunlight is AM1.5G. The sphere is far smaller than the wavelength, and a value for a range is a mean over photon energy.", "The lowest plasmon is taken as the first energy at which ε₁ rises through zero with an ε₂ under 2, or under 5 if that zero is sharp. The strongest peak of energy loss can lie far higher. Over 8 eV ε₁ often grazes zero, so the plasmon can be many eV wide, and another zero could have counted. Its energy hasn't been tested against measurement."], "structure": {"cell": {"a": 4.764, "b": 14.191, "c": 7.07}, "sites": [["Mg", "2a", 0, 0, 0], ["Mg", "2b", 0, 0.5, 0.2003], ["Mg", "4d", 0, 0.1628, 0.6854], ["Mg", "4d", 0, 0.2022, 0.1457], ["Mg", "4d", 0, 0.3749, 0.8527], ["In", "2a", 0, 0, 0.4194], ["Al", "4d", 0, 0.3406, 0.4424]], "relaxed_in": "r²SCAN", "starting_structure": "a calculated one from the Alexandria database"}, "values": {"unscreened_plasma_energy_of_free_electrons_eV": 5.79, "least_unscreened_plasma_energy_over_polarisations_eV": 5.62, "polarisation_of_plasmon_and_onset": "none, as they are those of the mean ε", "lowest_plasmon_eV": 11.81, "interband_onset_eV": null, "reflectance_percent": {"450 nm": 83, "550 nm": 82, "633 nm": 80, "650 nm": 80}, "permittivity_at_633_nm": {"ε1": -32, "ε2": 31}, "interband_ε2": {"0.5 eV": 60, "0.75 eV": 31, "1 eV": 50, "1.25 eV": 71, "1.5 eV": 60, "2 eV": 28, "3 eV": 6.7, "5 eV": 1.1}, "plasmonic_quality_−ε1/ε2_at_633_nm": 1.0, "colour_CIELAB": {"L*": 93, "a*": -1, "b*": -1, "C*": 1}, "sunlight_absorbed_by_an_opaque_piece_percent": 21, "daylight_through_a_10_nm_film_percent": 13, "width_of_hyperbolic_range_eV": 0.0, "absorption_of_a_small_sphere_in_water_um2_per_um3": {"400 to 700 nm": 6.2, "700 to 1350 nm": 2.2}, "mean_interband_ε2_from_800_to_2500_nm": 52}, "ground_state": {"method": "r²SCAN", "program": "dft", "energy_above_hull_meV_per_atom": 52, "magnetic_order": "none"}, "notes_on_the_results": {"notes": ["The free electrons' plasma energy is 5.79 eV (5.9 along a, 5.6 along b and 5.9 along c). The mean ε₁ first rises through zero at 0.93 eV, but with an ε₂ of 47 that is too damped to count as a plasmon. The lowest zero that is sharp, or has little loss, is the plasmon at 11.81 eV.", "Up to 8 eV, the mean ε₂ of the transitions between bands has a local peak of 71 at 1.3 eV. It is already over 1 at 0.3 eV, the lowest energy that is looked at, so no onset is given. A clear window, in which it stays under 1 just above the plasmon, is looked for only where the plasmon lies under 5 eV.", "At 633 nm, depending on the polarisation, it reflects 80% along a, 79% along b and 82% along c, a contrast of 3 points.", "The absorption of a small sphere of it in water has no strong, clear peak between 0.5 and 5 eV, but rises to 138 μm² per μm³ by 5 eV. The sphere's plasmon needs ε₁ near −3.5 and a small ε₂.", "From 1.01 eV to 1.27 eV, ε₁ is negative for one polarisation and positive for another, and that is the widest of several such stretches. But to count as hyperbolic it has to be larger in size than ε₂ in both, and no such range is 0.05 eV wide. Within that stretch it comes nearest at 1.20 eV, where ε is 8.7 + 71i along a, −7.8 + 64i along b and 1.2 + 77i along c."]}, "run_times": {"this_property": ["r²SCAN single point with independent-particle optics (11 atoms, 243 k-points, 120 bands, k·p interpolation between the k-points): 3.4 min on 4 vCPUs (Intel Xeon)."]}}